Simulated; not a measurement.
{"formula": "PdGeO4", "space_group": "C2/m", "property": "electric field gradients and quadrupole couplings", "method": {"name": "r²SCAN+rVV10", "program": "dft", "known_error": "In our tests on 74 crystals, 83 quadrupole couplings of various elements lay typically 10% from the measured ones, and within 25% four times in five, though small ones can be far off."}, "notes": ["The gradients are for atoms at rest. Vzz is the tensor's principal value of largest size. A coupling is the size of eQVzz/h, for the isotope's tabulated quadrupole moment Q (Stone, IAEA, INDC(NDS)-0833, 2021). A site's number counts its element's sites in the structure's order.", "The remaining notes are on the crystal's structure and ground state.", "In our tests on compounds of Rh, Ir, Pd, Pt or Au with oxygen or a halogen, the gap in r²SCAN+rVV10 was typically 30 to 50% narrower than HSE06's, which may itself be too wide."], "structure": {"cell": {"a": 8.943, "b": 2.937, "c": 5.132, "beta": 101}, "sites": [["Pd", "2a", 0, 0, 0], ["Ge", "2d", 0, 0.5, 0.5], ["O", "4i", 0.1097, 0, 0.3792], ["O", "4i", 0.3891, 0, 0.1441]], "relaxed_in": "r²SCAN+rVV10", "starting_structure": "a calculated one from the Alexandria database"}, "values": {"sites": {"Pd": {"Vzz_1e21_V_per_m2": null}, "Ge": {"Vzz_1e21_V_per_m2": 6.41, "asymmetry": 0.2, "isotope": "73Ge", "quadrupole_coupling_size_MHz": 30.4, "highest_NQR_line_MHz": 5.04}, "O1": {"Vzz_1e21_V_per_m2": -9.1, "asymmetry": 0.49, "Vzz_axis": "at 54° to its shortest bond (to Ge)", "isotope": "17O", "quadrupole_coupling_size_MHz": 5.63, "highest_NQR_line_MHz": 1.62}, "O2": {"Vzz_1e21_V_per_m2": -8.16, "asymmetry": 0.08, "Vzz_axis": "at 38° to its shortest bond (to Ge)", "isotope": "17O", "quadrupole_coupling_size_MHz": 5.05, "highest_NQR_line_MHz": 1.51}}}, "ground_state": {"method": "r²SCAN+rVV10", "program": "dft", "energy_above_hull_meV_per_atom": 95, "magnetic_order": "none"}, "notes_on_the_results": {"notes": ["In 10²¹ V/m², Vzz comes out as −4.14 (asymmetry 0.08) at Pd. That isn't given as a value, since it's what is left of large parts that cancel, on which our codes have disagreed.", "By Löwdin's projections, O1's p orbital along the axis of Vzz holds 1.78 electrons, and the two across it 1.56 each on average; O2's p orbital along the axis of Vzz holds 1.74 electrons, and the two across it 1.54 each on average. These counts move charge from anions to cations, so they compare only between sites with like neighbours, and to about 0.03 electron. In our tests such counts followed large changes of a gradient, but not always those of about 10%."]}, "run_times": {"this_property": ["r²SCAN+rVV10 single point with electric field gradients (6 atoms, 648 k-points): 11 s on 4 vCPUs (AMD EPYC).", "r²SCAN+rVV10 single point (6 atoms, 648 k-points): 15 s on 4 vCPUs (AMD EPYC).", "Together these used 1.7 vCPU-minutes."]}}